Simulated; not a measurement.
{"formula": "Li2PtH6", "space_group": "Fm-3m", "property": "elastic stiffness", "method": {"name": "r²SCAN, from the stresses under strains of about 1% with the atoms relaxed, at 0 K", "program": "dft", "known_error": "In our tests of r²SCAN on semiconductors and insulators without moments, the bulk modulus was typically 6% from the measured one (167 crystals), and the shear modulus 4%, mostly too high (57)."}, "notes": ["The constants are the independent ones, in Voigt's notation.", "The first three moduli are a polycrystal's, as Hill's means of Reuss's and Voigt's bounds, and they give the sound speeds and the Debye temperature. The hydrostatic bulk modulus is a single crystal's, in the limit of zero pressure. The minimum conductivity is Cahill's estimate of what vibrations alone would carry in the same solid fully disordered, at high temperature, and isn't the crystal's.", "An elastically stable crystal can still have unstable vibrations.", "The values leave out spin–orbit coupling.", "The remaining notes are on the crystal's structure and ground state.", "The gap in r²SCAN is typically 20 to 30% too narrow, by our tests."], "structure": {"cell": {"a": 6.692}, "sites": [["Li", "8c", 0.25, 0.25, 0.25], ["Pt", "4a", 0, 0, 0], ["H", "24e", 0.2436, 0, 0]], "relaxed_in": "r²SCAN", "starting_structure": "a calculated one from the Materials Project"}, "values": {"bulk_modulus_GPa": 33.1, "shear_modulus_GPa": 25.4, "young_modulus_GPa": 60.7, "poisson_ratio": 0.19, "elastically_stable": true, "elastic_constants_GPa": {"C11": 63.1, "C12": 18.2, "C44": 27.6}, "density_g_per_cm3": 4.77, "hydrostatic_bulk_modulus_GPa": 33.1, "bulk_modulus_bounds_GPa": [33.1, 33.1], "shear_modulus_bounds_GPa": [25.3, 25.5], "universal_anisotropy_index": 0.05, "bulk_over_shear_modulus": 1.3, "young_moduli_along_x_y_z_GPa": [55.0, 55.0, 55.0], "linear_compressibilities_along_x_y_z_per_TPa": [10.1, 10.1, 10.1], "longitudinal_sound_speed_km_per_s": 3.75, "transverse_sound_speed_km_per_s": 2.31, "mean_sound_speed_km_per_s": 2.55, "debye_temperature_K": 374, "minimum_lattice_thermal_conductivity_W_per_m_K": 1.1}, "ground_state": {"method": "r²SCAN", "program": "dft", "energy_above_hull_meV_per_atom": 0, "magnetic_order": "none"}, "run_times": {"this_property": ["r²SCAN relaxation in a fixed cell for the elastic constants, 3 runs (9 atoms, 6×6×6 k-mesh): from 7 s (1 step) to 10 s (5 steps) on 4 vCPUs (AMD EPYC), summing to 26 s."]}}